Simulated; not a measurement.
{"formula": "CoFeP4O12", "space_group": "C2/c", "property": "dielectric response", "method": {"name": "r²SCAN+U (U = 2.3 eV on Co and 2.5 eV on Fe) finite displacements for the vibrations and the Born charges, by forces and Berry phases, and HSE06 perturbation theory for the electronic permittivity, at 0 K, in its magnetic order", "program": "dft", "known_error": "In our tests of this method on magnetic insulators in which HSE06 gave a value, most of them with a U, the electronic permittivity was typically 5% from the measured one (12 crystals, whose mean errors reached 10%), and the static one typically 7% (15, many measured at room temperature, whose mean errors reached 21%)."}, "notes": ["Perturbation theory here doesn't take r²SCAN with spin, so the electronic permittivity is HSE06's, on the same structure.", "The indices and the reflectance, at normal incidence, hold well below the gap and above the vibrations, and the polarisability is by Clausius and Mossotti's relation. A single permittivity is a mean over directions, and the single index and the reflectance follow from the mean electronic permittivity. The principal indices are listed lowest first, and the birefringence is their spread.", "Tensors have x along a and y in the plane of a and b, and a Born tensor is that of the atom at its site's listed position, with a row for each direction of the field. An element's sites are numbered in the structure's order.", "The listed frequencies are harmonic, at Γ and transverse, with each degenerate set given once. Stability away from Γ wasn't calculated.", "The remaining notes are on the crystal's structure and ground state.", "In our tests on oxides, the gap in r²SCAN with a U missed measured ones by 0.5 eV on average, and was about as often too wide as too narrow.", "r²SCAN+U can choose the wrong magnetic order, or give one to a crystal that really has none."], "values": {"static_permittivity": 6.05, "electronic_permittivity": 2.67, "ionic_permittivity": 3.38, "refractive_index": 1.63, "principal_refractive_indices": [1.622, 1.638, 1.639], "birefringence": 0.017, "reflectance_below_the_gap": 0.058, "electronic_polarisability_Å3_per_formula_unit": 18.5, "static_permittivity_tensor": [[6.06, 0, 0.06], [0, 5.92, 0], [0.06, 0, 6.15]], "electronic_permittivity_tensor": [[2.63, 0, 0], [0, 2.69, 0], [0, 0, 2.68]], "born_charges_e": [{"site": "Co", "mean": 2.37, "tensor": [[2.33, 0.04, -0.18], [-0.06, 2.33, 0.04], [-0.31, 0.39, 2.45]]}, {"site": "Fe", "mean": 2.58, "tensor": [[2.35, 0, -0.27], [0, 2.63, 0], [0.04, 0, 2.75]]}, {"site": "P1", "mean": 3.65, "tensor": [[3.54, 0.34, 0.12], [-0.38, 3.91, 0.2], [0.16, -0.45, 3.5]]}, {"site": "P2", "mean": 3.66, "tensor": [[3.52, -0.64, 0.4], [0.03, 3.76, 0.22], [0.29, 0.2, 3.71]]}, {"site": "O1", "mean": -1.54, "tensor": [[-1.19, -0.54, 0.39], [-0.37, -1.91, 0.57], [0.29, 0.76, -1.53]]}, {"site": "O2", "mean": -1.61, "tensor": [[-1.99, -0.04, 0.3], [-0.36, -1.32, 0.44], [0.37, 0.19, -1.53]]}, {"site": "O3", "mean": -1.74, "tensor": [[-1.62, 0.76, -0.57], [0.8, -2.07, 0.88], [-0.53, 0.74, -1.54]]}, {"site": "O4", "mean": -1.73, "tensor": [[-1.41, 0.64, -0.62], [0.55, -1.92, 0.89], [-0.6, 0.98, -1.87]]}, {"site": "O5", "mean": -1.63, "tensor": [[-2.12, -0.62, 0.06], [-0.47, -1.5, 0.38], [-0.11, 0.24, -1.27]]}, {"site": "O6", "mean": -1.52, "tensor": [[-1.06, 0.19, 0.15], [0.2, -1.44, -0.69], [0.27, -0.72, -2.06]]}], "infrared_active_frequencies_cm-1": [61, 97, 126, 129, 132, 146, 157, 169, 170, 187, 209, 210, 216, 223, 231, 240, 244, 267, 281, 301, 318, 328, 333, 337, 356, 370, 403, 411, 451, 456, 493, 494, 503, 527, 543, 563, 574, 579, 705, 707, 726, 732, 976, 997, 1011, 1020, 1080, 1098, 1109, 1110, 1257, 1274, 1279, 1322], "permittivity_that_each_adds": [0.13, 0.01, 0.04, 0.02, 0.1, 0.25, 0.08, 0.09, 0.02, 0.0, 0.01, 0.09, 0.32, 0.0, 0.27, 0.19, 0.14, 0.05, 0.04, 0.11, 0.04, 0.03, 0.0, 0.01, 0.01, 0.02, 0.01, 0.0, 0.01, 0.02, 0.17, 0.23, 0.06, 0.0, 0.08, 0.01, 0.02, 0.0, 0.03, 0.0, 0.03, 0.01, 0.02, 0.2, 0.01, 0.15, 0.05, 0.0, 0.01, 0.0, 0.02, 0.01, 0.1, 0.03], "other_optical_frequencies_cm-1": [72, 80, 88, 90, 120, 138, 153, 156, 172, 183, 200, 209, 211, 222, 240, 279, 283, 312, 327, 339, 339, 373, 382, 399, 405, 426, 441, 442, 446, 500, 524, 562, 564, 592, 601, 653, 672, 782, 805, 911, 911, 1031, 1033, 1061, 1068, 1126, 1151, 1208, 1264, 1303, 1326], "highest_polar_longitudinal_frequency_cm-1": 1365}, "structure": {"cell": {"a": 11.861, "b": 8.359, "c": 9.96, "beta": 118.56}, "sites": [["Co", "4c", 0.25, 0.25, 0], ["Fe", "4e", 0, 0.5524, 0.25], ["P", "8f", 0.01, 0.2348, 0.4773], ["P", "8f", 0.195, 0.0065, 0.6968], ["O", "8f", 0.0344, 0.3757, 0.4069], ["O", "8f", 0.0482, 0.2561, 0.918], ["O", "8f", 0.0756, 0.1093, 0.1538], ["O", "8f", 0.142, 0.1399, 0.5658], ["O", "8f", 0.2044, 0.4168, 0.824], ["O", "8f", 0.2322, 0.0761, 0.8479]], "relaxed_in": "r²SCAN+U (U = 2.3 eV on Co and 2.5 eV on Fe)", "starting_structure": "a guess, made by putting other elements into another crystal's structure, and relaxing or resizing it with learned potentials"}, "ground_state": {"method": "r²SCAN+U", "program": "dft", "energy_above_hull_meV_per_atom": 0, "magnetic_order": "antiferromagnetic"}, "notes_on_the_results": {"notes": ["Of the 3.38 that the ions add to the mean permittivity, 0.32 comes from the vibration at 216 cm⁻¹ (kinetic energy 38% O, 28% Co and 25% Fe). The lowest vibration that adds 0.1 or more is at 61 cm⁻¹ (71% O and 27% P), and adds 0.13. The polar vibrations' mean frequency, weighted by what each adds and taken over inverse squares, is 193 cm⁻¹.", "The lowest optical vibration's kinetic energy is 71% O and 27% P, and the highest one's 58% O and 41% P.", "The structure's symmetry forbids piezoelectricity.", "A comparison in PBEsol, with a U of 3.32 eV on Co and 3.5 eV on Fe, on the crystal relaxed again, gave no result. One of its runs stopped before its end. That relaxation, and any run in PBEsol with phonons or Berry phases, count in this record's times, but not in its values."]}, "run_times": {"this_property": ["r²SCAN+U finite-difference Γ-point phonons with their ground state (72 atoms, 24 k-points, spin-polarised): 3.1 h on 16 vCPUs (Intel Xeon).", "r²SCAN+U single point with Berry-phase polarisation, 55 runs (72 atoms, 36 k-points, spin-polarised): 2.1 to 11 min each on 16 vCPUs (Intel Xeon), summing to 5.5 h.", "HSE06 single point (72 atoms, 9 k-points, spin-polarised): 84 min on 16 vCPUs (Intel Xeon).", "HSE06 DFPT permittivity and Born charges with their ground state (72 atoms, 9 k-points, further k-points of its own for the field's response, spin-polarised): 54 min on 32 vCPUs (Intel Xeon).", "PBEsol+U single point, 3 runs (72 atoms, spin-polarised): from 26 s (18 k-points) to 71 s (60 k-points) on 16 vCPUs (Intel Xeon), summing to 2.2 min.", "PBEsol+U search for the lowest filling of the orbitals (72 atoms, 4 k-points, spin-polarised, light settings): 4.2 min on 16 vCPUs (Intel Xeon).", "PBEsol+U relaxation (72 atoms, 18 k-points, spin-polarised, 7 steps): 49 s on 16 vCPUs (Intel Xeon).", "PBEsol+U single point with band energies, 2 runs (72 atoms, 60 k-points, spin-polarised): 83 s (bands at 25 k-points) and 2.1 min (bands at 61 k-points) on 16 vCPUs (Intel Xeon).", "PBEsol+U DFPT Γ-point phonons, permittivity and Born charges with their ground state, unfinished (72 atoms, 24 k-points, spin-polarised): 13 h on 32 vCPUs (Intel Xeon).", "Together these used 592 vCPU-hours."]}}